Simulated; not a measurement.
{"series": "On bare amorphous Al₂O₃, one Al atom takes 2 of an anionic ligand", "what_changes": "the ligand", "about": "These values are gathered from the members' own records, and the series may have further members that aren't given here. A pair of members is compared in the methods that have both. The methods disagree on it if two put it in opposite orders, each by more than any stated margin, and it's otherwise too close to tell if one is within that margin. Signs are counted likewise. A percentage is null where the mean size is within the margin. Agreement between methods doesn't show that they're right.", "quantities": [{"quantity": "the energy to take up the last ligand from its acid, in eV", "methods_and_checks": ["A model of a step in thermal atomic layer etching. Materials and reagents are varied systematically, so this pair needn't be a known or workable etch. Each value is the energy of its equation's right side less the left, so a large positive one is a very unfavourable step. What isn't in square brackets is a gas. Each gas is the one written molecule, though some would condense or form dimers, as those of Al and Ga do strongly. Plane-wave PAW DFT, with no zero-point terms. Learned potentials proposed the structures, r²SCAN+rVV10 converged them, and any other method is a single point on those. RPBE has no dispersion term, so can put a state that dispersion binds, as it does a large adsorbed molecule, far too high. This sort missed our check against whether acetylacetone etches oxide powders continuously, a little or not at all, which tests only an order. Over 9 cases, the energy of an atom's whole removal from one flat face in r²SCAN+rVV10 put 7 of 20 like pairs (35%) in the measured order, where the mark was 75% and chance gives 50%. So these energies alone don't tell which oxides an acid etches. No other acid was tested. Split afterwards, 4 of 6 pairs of one valence were right, but only 3 of the other 14. The likely reason is that these energies lack the entropy of the gas that is used up, and so favour a metal that takes more ligands. With two or more ligands on the atom, one search alone can miss a far lower form. "], "members": [{"member": "CF₃COO", "note": "[Al with 1 CF₃COO, 1 H] + CF₃COOH → [Al with 2 CF₃COO, 2 H]. With 2 CF₃COO, 1 proton lies under the surface, and no way there was calculated. So that state's energy isn't that of binding on top. With 2 CF₃COO, 1 of the surface's own O has changed site. That state's energy includes this, on which the methods can differ much. Its own record lists a doubt.", "r²SCAN+rVV10": -3.12, "HSE06-D3(BJ)": -2.88, "rev-vdW-DF2": -2.93, "RPBE": -2.12, "ωB97M-V": -3.12}, {"member": "CH₃COO", "note": "[Al with 1 CH₃COO, 1 H] + CH₃COOH → [Al with 2 CH₃COO, 2 H]. With 2 CH₃COO, 1 proton lies under the surface, and no way there was calculated. So that state's energy isn't that of binding on top. With 2 CH₃COO, 1 of the surface's own O has changed site. That state's energy includes this, on which the methods can differ much. Its own record lists a doubt.", "r²SCAN+rVV10": -3.22, "HSE06-D3(BJ)": -3.07, "rev-vdW-DF2": -3.07, "RPBE": -2.35, "ωB97M-V": -3.24}, {"member": "HCOO", "note": "[Al with 1 HCOO, 1 H] + HCOOH → [Al with 2 HCOO, 2 H]. With 2 HCOO, 1 proton lies under the surface, and no way there was calculated. So that state's energy isn't that of binding on top. With 2 HCOO, 1 of the surface's own O has changed site. That state's energy includes this, on which the methods can differ much. Its own record lists a doubt.", "r²SCAN+rVV10": -3.07, "HSE06-D3(BJ)": -2.88, "rev-vdW-DF2": -2.92, "RPBE": -2.37, "ωB97M-V": -3.08}, {"member": "Me₂amd", "note": "[Al with 1 Me₂amd, 1 H] + H(Me₂amd) → [Al with 2 Me₂amd, 2 H]. With 2 Me₂amd, 1 proton lies under the surface, and no way there was calculated. So that state's energy isn't that of binding on top. With 2 Me₂amd, 1 of the surface's own O has changed site. That state's energy includes this, on which the methods can differ much. Me₂amd is N,N'-dimethylacetamidinate. Its own record lists a doubt.", "r²SCAN+rVV10": -1.81, "HSE06-D3(BJ)": -1.8, "rev-vdW-DF2": -1.46, "RPBE": 0.51, "ωB97M-V": -1.9}, {"member": "OCH₃", "note": "[Al with 1 OCH₃, 1 H] + CH₃OH → [Al with 2 OCH₃, 2 H]. With 2 OCH₃, 1 of the surface's own O has changed site. That state's energy includes this, on which the methods can differ much. Its own record lists a doubt.", "r²SCAN+rVV10": -2.03, "HSE06-D3(BJ)": -1.89, "rev-vdW-DF2": -1.97, "ωB97M-V": -2.03}, {"member": "acac", "note": "[Al with 1 acac, 1 H] + Hacac → [Al with 2 acac, 2 H]. acac is acetylacetonate. By a learned potential, the surface with 2 acac on its Al atom and 2 H on its O atoms is metastable by about 0.5 eV. Its own record lists a doubt.", "r²SCAN+rVV10": -2.1, "HSE06-D3(BJ)": -2.08, "rev-vdW-DF2": -1.64, "RPBE": -0.36, "ωB97M-V": -2.13}, {"member": "acnac", "note": "[Al with 1 acnac, 1 H] + Hacnac → [Al with 2 acnac, 2 H]. acnac is 4-iminopent-2-en-2-olate. By a learned potential, the surface with 2 acnac on its Al atom and 2 H on its O atoms is metastable by about 0.6 eV. Its own record lists a doubt.", "r²SCAN+rVV10": -1.7, "HSE06-D3(BJ)": -1.72, "rev-vdW-DF2": -1.27, "ωB97M-V": -1.72}, {"member": "hfac", "note": "[Al with 1 hfac, 1 H] + Hhfac → [Al with 2 hfac, 2 H]. hfac is hexafluoroacetylacetonate. Its own record lists a doubt.", "r²SCAN+rVV10": -2.35, "HSE06-D3(BJ)": -2.24, "rev-vdW-DF2": -1.87, "RPBE": -0.53, "ωB97M-V": -2.31}]}]}